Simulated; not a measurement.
{"formula": "HfSnMoO6", "space_group": "P4_2nm", "property": "infrared spectrum", "method": {"name": "r²SCAN, from the harmonic vibrations at Γ and the Born charges, with those charges from Berry phases, and with the electronic permittivity in HSE06", "program": "dft", "known_error": "In our tests of r²SCAN on 200 measured infrared and Raman lines of 41 crystals, half of the frequencies were within 1.6% and nine in ten within 7%, soft ones worst, but no intensity was compared with a measurement; none of those tests was on a magnet."}, "notes": ["In our tests HSE06's electronic permittivity was 5% below the measured one in MnO, and 7 to 25% below PBEsol+U's in four oxides.", "By symmetry, the optical modes are 3B1 + 9B2, seen in Raman spectra alone; 8A1 + 14E, seen in both Raman and infrared spectra; and 3A2, seen in neither.", "Only a few kinds of bond are examined in naming a mode's motion, so it may also stretch others.", "The lines are at their harmonic, transverse frequencies, and a negative one is imaginary. Stability away from Γ wasn't calculated. Intensities are areas, averaged over directions and for a mole of the formula as it's written. A relative one has the largest as 100, and is null where symmetry forbids the line. Brackets give the direction of the field that is absorbed. Only the main shares of the kinetic energy are given.", "The values leave out spin–orbit coupling.", "The remaining notes are on the crystal's structure and ground state.", "r²SCAN can choose the wrong magnetic order, or give one to a crystal that really has none."], "caution": "Some of these results are doubtful; see the notes after them.", "structure": {"cell": {"a": 4.765, "c": 9.585}, "sites": [["Hf", "2a", 0, 0, 0], ["Sn", "2a", 0, 0, 0.3367], ["Mo", "2a", 0, 0, 0.6702], ["O", "4c", 0.1929, 0.1929, 0.5058], ["O", "4c", 0.1963, 0.1963, 0.8353], ["O", "4c", 0.2019, 0.2019, 0.1706]], "relaxed_in": "r²SCAN", "starting_structure": "a calculated one from the Alexandria database"}, "values": {"infrared_active_lines": 22, "strongest_line_cm-1": null, "as_calculated_for_the_unstable_structure": {"strongest_line_cm-1": 383, "its_intensity_km_per_mol": 3129, "total_intensity_km_per_mol": 11174, "highest_polar_longitudinal_frequency_cm-1": 765, "lines": [{"frequency_cm-1": -434, "symmetry": "E (⊥ c)", "relative_intensity": 33, "raman_active": true, "kinetic_energy": "O 94%", "motion": "stretches Mo–O"}, {"frequency_cm-1": 85, "symmetry": "E (⊥ c)", "relative_intensity": 0, "raman_active": true, "kinetic_energy": "Hf 79%"}, {"frequency_cm-1": 127, "symmetry": "E (⊥ c)", "relative_intensity": 3, "raman_active": true, "kinetic_energy": "Sn 46%, Mo 43%"}, {"frequency_cm-1": 130, "symmetry": "B1", "relative_intensity": null, "raman_active": true, "kinetic_energy": "O 100%"}, {"frequency_cm-1": 131, "symmetry": "B2", "relative_intensity": null, "raman_active": true, "kinetic_energy": "Hf 61%, Sn 22%"}, {"frequency_cm-1": 181, "symmetry": "E (⊥ c)", "relative_intensity": 9, "raman_active": true, "kinetic_energy": "Hf 53%, O 25%"}, {"frequency_cm-1": 211, "symmetry": "A2", "relative_intensity": null, "raman_active": false, "kinetic_energy": "O 100%"}, {"frequency_cm-1": 213, "symmetry": "B2", "relative_intensity": null, "raman_active": true, "kinetic_energy": "Sn 41%, Hf 33%"}, {"frequency_cm-1": 214, "symmetry": "A1 (∥ c)", "relative_intensity": 7, "raman_active": true, "kinetic_energy": "Hf 62%, Sn 23%"}, {"frequency_cm-1": 222, "symmetry": "E (⊥ c)", "relative_intensity": 19, "raman_active": true, "kinetic_energy": "Sn 47%, O 39%"}, {"frequency_cm-1": 237, "symmetry": "A2", "relative_intensity": null, "raman_active": false, "kinetic_energy": "O 100%"}, {"frequency_cm-1": 258, "symmetry": "E (⊥ c)", "relative_intensity": 15, "raman_active": true, "kinetic_energy": "Mo 53%, O 26%"}, {"frequency_cm-1": 258, "symmetry": "B2", "relative_intensity": null, "raman_active": true, "kinetic_energy": "Mo 57%, Sn 27%, O 16%"}, {"frequency_cm-1": 277, "symmetry": "E (⊥ c)", "relative_intensity": 3, "raman_active": true, "kinetic_energy": "O 78%"}, {"frequency_cm-1": 287, "symmetry": "E (⊥ c)", "relative_intensity": 24, "raman_active": true, "kinetic_energy": "O 67%, Sn 21%"}, {"frequency_cm-1": 289, "symmetry": "A1 (∥ c)", "relative_intensity": 4, "raman_active": true, "kinetic_energy": "Sn 47%, Mo 46%"}, {"frequency_cm-1": 293, "symmetry": "E (⊥ c)", "relative_intensity": 7, "raman_active": true, "kinetic_energy": "O 57%, Mo 29%"}, {"frequency_cm-1": 341, "symmetry": "B1", "relative_intensity": null, "raman_active": true, "kinetic_energy": "O 100%"}, {"frequency_cm-1": 345, "symmetry": "B1", "relative_intensity": null, "raman_active": true, "kinetic_energy": "O 100%"}, {"frequency_cm-1": 383, "symmetry": "A1 (∥ c)", "relative_intensity": 100, "raman_active": true, "kinetic_energy": "O 69%, Mo 26%", "motion": "stretches Mo–O"}, {"frequency_cm-1": 388, "symmetry": "A2", "relative_intensity": null, "raman_active": false, "kinetic_energy": "O 100%"}, {"frequency_cm-1": 413, "symmetry": "E (⊥ c)", "relative_intensity": 8, "raman_active": true, "kinetic_energy": "O 97%", "motion": "stretches Mo–O"}, {"frequency_cm-1": 442, "symmetry": "E (⊥ c)", "relative_intensity": 35, "raman_active": true, "kinetic_energy": "O 98%", "motion": "stretches Sn–O and Mo–O"}, {"frequency_cm-1": 470, "symmetry": "E (⊥ c)", "relative_intensity": 7, "raman_active": true, "kinetic_energy": "O 97%"}, {"frequency_cm-1": 475, "symmetry": "B2", "relative_intensity": null, "raman_active": true, "kinetic_energy": "O 96%"}, {"frequency_cm-1": 489, "symmetry": "A1 (∥ c)", "relative_intensity": 0, "raman_active": true, "kinetic_energy": "O 100%", "motion": "stretches Sn–O"}, {"frequency_cm-1": 499, "symmetry": "E (⊥ c)", "relative_intensity": 45, "raman_active": true, "kinetic_energy": "O 95%", "motion": "stretches Sn–O"}, {"frequency_cm-1": 545, "symmetry": "B2", "relative_intensity": null, "raman_active": true, "kinetic_energy": "O 94%", "motion": "stretches Sn–O and Mo–O"}, {"frequency_cm-1": 552, "symmetry": "A1 (∥ c)", "relative_intensity": 0, "raman_active": true, "kinetic_energy": "O 99%"}, {"frequency_cm-1": 596, "symmetry": "B2", "relative_intensity": null, "raman_active": true, "kinetic_energy": "O 93%"}, {"frequency_cm-1": 605, "symmetry": "E (⊥ c)", "relative_intensity": 39, "raman_active": true, "kinetic_energy": "O 94%", "motion": "stretches Sn–O"}, {"frequency_cm-1": 614, "symmetry": "A1 (∥ c)", "relative_intensity": 0, "raman_active": true, "kinetic_energy": "O 100%"}, {"frequency_cm-1": 621, "symmetry": "B2", "relative_intensity": null, "raman_active": true, "kinetic_energy": "O 95%"}, {"frequency_cm-1": 657, "symmetry": "B2", "relative_intensity": null, "raman_active": true, "kinetic_energy": "O 91%", "motion": "stretches Mo–O and Sn–O"}, {"frequency_cm-1": 680, "symmetry": "A1 (∥ c)", "relative_intensity": 0, "raman_active": true, "kinetic_energy": "O 100%", "motion": "stretches Sn–O and Mo–O"}, {"frequency_cm-1": 746, "symmetry": "A1 (∥ c)", "relative_intensity": 0, "raman_active": true, "kinetic_energy": "O 100%"}, {"frequency_cm-1": 770, "symmetry": "B2", "relative_intensity": null, "raman_active": true, "kinetic_energy": "O 99%"}]}}, "ground_state": {"method": "r²SCAN", "program": "dft", "energy_above_hull_meV_per_atom": 97, "magnetic_order": "antiferromagnetic"}, "notes_on_the_results": {"notes": ["No line or strength counts as a value, since the structure is unstable.", "The Born charges, as means over directions and each element's atoms, are 6.20 for Hf, 4.41 for Sn, 5.10 for Mo and −2.62 for O. A line's dipole needn't follow from the mean Born charges, since their principal values run from 3.95 to 6.16 for Mo and from −4.62 to −1.28 for O.", "An imaginary frequency means that in r²SCAN the crystal would distort along that vibration. Moving the atoms along the vibration at 434i cm⁻¹ would lower the space group to Cm or Pc, or further, depending on how its components are combined.", "The remaining notes are on the crystal's structure and ground state.", "Without a U, the gap in r²SCAN of a compound with moments on an open d shell can be several times too narrow."]}, "run_times": {"this_property": ["r²SCAN finite-difference Γ-point phonons with their ground state (36 atoms, 100 k-points, spin-polarised): 49 min on 16 vCPUs (Intel Xeon).", "r²SCAN single point with Berry-phase polarisation, 22 runs (36 atoms, 6×6×6 k-mesh, spin-polarised): 46 s to 12 min each on 16 vCPUs, summing to 1.9 h.", "HSE06 single point (36 atoms, 32 k-points, spin-polarised): 3.5 min on 16 vCPUs (Intel Xeon).", "HSE06 DFPT permittivity and Born charges with their ground state (36 atoms, 32 k-points, further k-points of its own for the field's response, spin-polarised): 27 min on 32 vCPUs (Intel Xeon).", "Together these used 58 vCPU-hours."]}}